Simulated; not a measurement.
{"formula": "ZrPt3Al2", "space_group": "P6_3/mmc", "property": "surface energy and work function", "of": {"face": "(1 0 -1 4)", "termination": "Pt, with Al at 1.06 Å and Pt at 1.57 Å beneath it as cut"}, "method": {"name": "r²SCAN on a slab", "program": "dft", "known_error": "In our r²SCAN tests, work functions were 0.2 eV too low on average and up to 0.7 (37 faces of 16 crystals), and five elements' mean surface energies within 21% of measurement; compounds' are untested."}, "notes": ["The surface stress is rough: in our test on one face of a metal, it went from 0.8 to 1.9 N/m with the mesh and the thickness.", "The cut isn't flat, but goes round some atoms.", "The cut breaks 21.9 Pt–Al (2.56 to 2.65 Å), 14.6 Pt–Pt (2.95 Å), 9.7 Zr–Pt (2.86 to 3.05 Å) and 7.3 Zr–Al (3.24 Å) bonds per nm², for the two new faces together.", "The slab is bare and stoichiometric. A learned potential (PET-OMat) chose its cut and starting positions, from which r²SCAN relaxed it. A reconstruction may have been missed, and no other thickness was tried.", "The values leave out spin–orbit coupling."], "values": {"surface_energy_J_per_m2": 1.86, "work_function_eV": 4.29, "tensile_surface_stress_averaged_over_directions_N_per_m": 1.8, "outer_atoms_move_out_from_slab_middle_A": {"Pt": -0.32}}, "structure": {"cell": {"a": 4.28, "c": 12.212}, "sites": [["Zr", "2b", 0, 0, 0.25], ["Pt", "2a", 0, 0, 0], ["Pt", "4f", "1/3", "2/3", 0.1324], ["Al", "4f", "1/3", "2/3", 0.578]], "relaxed_in": "r²SCAN", "starting_structure": "a guess, made by putting other elements into another crystal's structure, and relaxing or resizing it with learned potentials", "slab": {"atoms": 60, "thickness_A": 11.8, "surface_cell": {"a": 4.28, "b": 19.21, "gamma": 90.0}}}, "ground_state": {"method": "r²SCAN", "program": "dft", "energy_above_hull_meV_per_atom": 18, "magnetic_order": "none"}, "notes_on_the_results": {"notes": ["Another cut of this face gives 1.83 J/m²."]}, "run_times": {"this_property": ["The learned potential PET-OMat, first guess at the structure, which DFT may not use (12 atoms): 10 s on 4 vCPUs (AMD EPYC).", "The learned potential PET-OMat, screening and relaxations of candidate slabs, 3 runs (at most 112 atoms): from 37 s (1 face) to 2.0 min (13 faces) on 16 vCPUs, summing to 3.4 min.", "r²SCAN relaxation in a fixed cell, 6 runs (cell with vacuum): from 18 s (12 atoms, 81 k-points, 4 steps) to 87 s (60 atoms, 18 k-points, 7 steps) on 16 vCPUs, summing to 4.3 min.", "r²SCAN single point, 8 runs: from 16 s (12 atoms, 1,170 k-points) to 1.9 min (24 atoms, 624 k-points) on 16 vCPUs, summing to 7.2 min.", "r²SCAN single point, 2 runs (12 atoms): 43 s (1,014 k-points) and 44 s (169 k-points, cell with vacuum) on 4 vCPUs (Intel Xeon).", "Together these used 4.1 vCPU-hours.", "These runs were for 6 cuts of its faces together."]}}